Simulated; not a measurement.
{"formula": "K2SmP2S7", "space_group": "C2", "property": "band gap under pressure", "method": {"name": "r²SCAN+rVV10, from cells of slightly less and more volume with the shape and atoms relaxed, at 0 K", "program": "our DFT code", "known_error": "In our tests of r²SCAN on nine mostly stiff crystals without moments, the gap's dE/d ln V was on average 1.0 eV from the measured one and its dE/dP 7 meV per GPa, though a soft crystal's error per GPa can be many times that; none of those tests used our PAW files with 4f in the core."}, "notes": ["With 4f held in the core, the band edges are those of the other electrons, and the real crystal may have a 4f level between them.", "The remaining notes are on the crystal's structure and ground state.", "Sm is calculated as trivalent, with its 4f electrons held in the core, so their moment and levels are left out. Its PAW file is pslibrary's, regenerated with an added f projector that was set by agreement with VASP.", "Sm's empty 4f level may really lie below the conduction band, and narrow the gap.", "The gap in r²SCAN+rVV10 is usually too narrow, unless a real 4f level lies inside it."], "caution": "Some of these results are doubtful; see the notes after them.", "values": {"gap_slope_with_pressure_meV_per_GPa": 5.4, "gap_slope_with_log_volume_eV": -0.08, "least_direct_gap_slope_with_log_volume_eV": -0.2, "hydrostatic_bulk_modulus_GPa": 15.1}, "structure": {"cell": {"a": 22.51, "b": 6.695, "c": 8.484, "beta": 78.05}, "sites": [["K", "4c", 0.0263, 0, 0.2248], ["K", "4c", 0.1942, -0.0314, 0.637], ["Sm", "4c", 0.1558, 0.4847, 0.0482], ["P", "4c", 0.0304, 0.4971, 0.8796], ["P", "4c", 0.2004, 0.03, 0.226], ["S", "4c", 0.024, 0.4942, 0.279], ["S", "4c", 0.0819, 0.2483, 0.8832], ["S", "4c", 0.0821, 0.7446, 0.888], ["S", "4c", 0.2173, 0.4868, 0.7152], ["S", "4c", 0.1447, 0.7919, 0.2926], ["S", "4c", 0.1591, 0.276, 0.3401], ["S", "4c", 0.2166, 0.0917, 0.9824]], "relaxed_in": "r²SCAN+rVV10", "starting_structure": "a calculated one from the Materials Project"}, "ground_state": {"method": "r²SCAN+rVV10", "program": "our DFT code", "energy_above_hull_meV_per_atom": 0, "band_gap_eV": 2.6, "magnetic_order_without_4f_moments": "none"}, "notes_on_the_results": {"notes": ["With 2% less and more volume (steps of 0.02 in ln V), and the shape and atoms relaxed, the pressure changes by +0.31 and −0.30 GPa, which is a bulk modulus of 15.1 GPa. Each 1% of volume changes a by 0.22%, b by 0.21% and c by 0.29%, and the angles too.", "The r²SCAN+rVV10 gap changes by +3 meV when squeezed and by 0 meV when stretched, so dE/d ln V is −0.08 eV and dE/dP is 5.4 meV per GPa. The two sides differ, so that slope is rough.", "The least direct gap changes by +7 meV when squeezed and by −1 meV when stretched, so its dE/d ln V is −0.20 eV and its dE/dP is 13.0 meV per GPa. The two sides differ, so that slope is rough.", "A slope of under 1 eV in the volume is within the method's error, so even its sign is unsure.", "The remaining notes are on the crystal's structure and ground state.", "The crystal's relaxation moved far from the starting structure."]}, "run_times": {"this_property": ["Our DFT code, r²SCAN+rVV10 relaxation in a fixed cell, 9 runs (24 atoms, 72 k-points): from 49 s (5 steps) to 81 s (6 steps) on 16 vCPUs (AMD EPYC), summing to 9.5 min.", "Our DFT code, r²SCAN+rVV10 single point with band energies, 3 runs (24 atoms, 15 k-points, bands at 31 k-points): 20 to 24 s each on 16 vCPUs (AMD EPYC), summing to 65 s.", "Together these used 2.8 vCPU-hours."]}}